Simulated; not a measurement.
{"property": "core-level binding energies and their shifts (XPS)", "surface": "amorphous Si₃N₄ with 4.3 F and 4.3 NH per nm²", "species": "WF6 (tungsten hexafluoride), adsorbed whole. Its W is bonded to 1 N of the surface. It accepts 1 hydrogen bond.", "structure_from": "r²SCAN+rVV10 in our DFT code relaxed it, after a search with a learned potential. It's the lowest structure found in which the adsorbate stays whole, but the search also met a lower product of a reaction. In that functional it lies at -0.53 eV from the clean slab and the free adsorbate.", "slab": "The slab was cut from a glass that learned NEP potentials quenched from the melt, and that r²SCAN+rVV10 relaxed to zero stress. Its lower part is held, and the cut bonds there are capped with H. The learned PET-MAD-S 1.6 annealed both the glass and the slab's top, and r²SCAN+rVV10 then chose among several forms. Here its cell has 31 Si, 41 N, 18 H, 11 F and W in all, on 1.16 nm², which makes 0.86 of the added species per nm². This is one patch of 1.2 nm² of one glass, whose sites differ from each other and from other patches'. Its top has tetrahedra that share an edge, which may be unusually reactive. The clean face is metastable, as a rearranged form of a slab of 95 atoms lies about 1.7 eV lower in r²SCAN+rVV10.", "definition": "A binding energy is the energy that takes one electron out of that atom's core shell, with the other electrons relaxed and the nuclei held, as in the main line of an X-ray photoelectron spectrum (XPS). It counts from the clean face's vacuum level, with the substrate's own lines held where they are on the clean face, as spectra are aligned in practice. A measured spectrum counts from the sample's Fermi level, and so lies several eV lower, so it's the distances between the lines here, the substrate's included, that compare with one. A shift is this line less the other, so that a positive one is a higher binding energy. Its initial-state part is the change in the depth of the shell's Kohn–Sham level without a hole, and its final-state part is the rest, which is negative where the hole is better screened. Satellites, multiplets and vibrations are left out.", "method": "Plane-wave PAW DFT in VASP 6.6.1, in r²SCAN, HSE06 and PBEsol, all on that one structure, with a cutoff of 450 eV, real-space projectors, Gaussian smearing of 0.05 eV, the Γ point, and the Coulomb kernel cut off across the vacuum. The PAW files are Si_GW, N_GW, H, F and W_sv_GW. Each energy is the difference of two self-consistent total energies, with and without the hole (ΔSCF). The hole is spherical and has no spin, and the rest of the core is frozen. The runs have no spin. The electron leaves the slab. Our own classical correction turns the thin slab, with a hole in every cell, into a thick solid with one hole. It treats the hole as a charge in a layered dielectric (after Komsa and Pasquarello, Phys. Rev. Lett. 110, 095505, 2013), whose permittivity is the slab's own answer to a field in r²SCAN. With a hole the bands' fillings are held, with few or no empty bands, so VASP's warnings of too few bands and of their order are expected. The energy is minimised until a step gains under 3 meV, or for at most 16 steps (twice, if those still gain over 30), in PBEsol from the ground state's orbitals, and then in each other functional from the last one's. That aims at the state which grows out of the ground state, though where the hole pulls an empty level down, electrons can drift into it. Charges are Bader's, from critic2, and count the hole's own. They're only a rough guide to a shift, since a hole makes its atom's basin swell, and the border between two atoms of one element moves easily. So a species' gain of Bader electrons overstates what the hole draws from the slab, most of all where its atom is bonded to the surface. A bond here is a distance within about 0.4 Å of the sum of two covalent radii.", "scale": "The calculation gives only differences, so each functional is made to match one measured line of each element, which no shift depends on: W 4f7/2 at 31.4 eV from the Fermi level in tungsten (as given by the X-Ray Data Booklet), with HSE06 made to match r²SCAN on a smaller cell of it; F 1s at 694.31 eV in HF gas (as given by Beach, 1985); N 1s at 405.52 eV in NH3 gas (as given by Jana and Herbert, 2023); Si 2p3/2 at 107.1 eV in SiH4 gas (our estimate from the 107.3 eV that Ozaki et al., 2016 give for Si 2p, which we take for the doublet's centre).", "known_errors": "Our lab check was on OH, water and small molecules on oxides, half of them on TiO₂. r²SCAN missed 14 measured shifts between two lines of one element in one sample by 0.30 eV on average, or 11% of their mean size (HSE06 by 0.31 eV and PBEsol by 0.29 eV), and by 1.1 at most, and had the right sign in 14 of the 14 of 0.2 eV or more. It missed 4 distances between lines of unlike elements by 0.34 eV on average, or 0.16% (HSE06 by 0.26 eV and PBEsol by 0.53 eV), and by 0.5 at most. That met our own marks. It had no case like this one, with such a species on this sort of substrate, so these values' errors may be larger. A transition metal's own line in a compound is less sure: r²SCAN missed 6 measured shifts of Ti, Cr, Fe and Co between gases by 0.45 eV on average, or 18% (HSE06 by 0.30 eV). The scale of W is set in a metallic crystal, and carries over to other materials less well. On such scales r²SCAN's binding energies of gases were off from measurements by -0.1 to +0.1 eV for Sn, -1.2 to -0.3 eV for Ti, -1.1 to -0.3 eV for Cr, +0.3 to +0.4 eV for Fe and +0.2 to +0.9 eV for Co (at most 0.3%), and no other element was tested. A distance between such a line and another element's has that error too, and shifts between like compounds should be surer. On the molecules by which we chose the PAW files, r²SCAN's shifts differed on average from those of all-electron PySCF, whose whole core relaxes, by 0.07 eV for W (1%; 4 molecules; 0.03 eV in the final-state part alone), 0.03 eV for F (3%; 8 molecules; 0.01 eV in the final-state part alone), 0.04 eV for N (1%; 8 molecules; 0.02 eV in the final-state part alone) and 0.18 eV for Si (7%; 6 molecules; 0.11 eV in the final-state part alone). In tests on a few insulators and semiconductors, a line moved by 0.03 eV on average and 0.16 at most with the holes twice as far apart, at the same coverage (21 holes, in PBEsol); by 0.03 eV on average and 0.10 at most with a thicker slab (9 holes, in PBEsol); by 0.01 eV on average and 0.08 at most with a finer k-mesh (15 holes, in PBEsol); by 0.03 eV on average and 0.13 at most with a cutoff of 600 eV and exact projectors (9 holes, in r²SCAN). Between our thin slabs of one compound, the distance of the substrate's own lines from each other varies by up to about 0.4 eV (0.7 in SrTiO₃). No shift of a surface species from a free molecule was checked against measurements, and such a one also has the error of the face's vacuum level. The lines are for this coverage, and include the field of the species in the other cells. In three PBEsol tests outside metals, a quarter of the coverage moved a line by 0.14 to 0.37 eV, or 14 to 27% of the species' change to the vacuum level. A line also depends on its structure: bonds 0.02 Å shorter moved one molecule's Hf 4f by 0.22 eV.", "substrate": {"about": "Its own lines are of a hole on one atom near the clean slab's middle, which is only 5 Å under its outermost atoms, moved by their initial-state shifts to the mean of that element's atoms there.", "binding_energy_eV": {"Si 2p3/2": {"r²SCAN": 107.01, "HSE06": 107.09, "PBEsol": 106.86}, "N 1s": {"r²SCAN": 402.81, "HSE06": 402.91, "PBEsol": 402.93}}, "standard_deviation_of_those_atoms'_levels_in_r²SCAN_eV": {"Si": 0.25, "N": 0.38}, "electronic_permittivity_in_the_slab's_middle_in_r²SCAN": 4.1, "change_of_the_vacuum_level_from_the_clean_face's_in_r²SCAN_eV": 1.1}, "lines": [{"line": "W 4f7/2", "atom": "W1", "which_is": "W in WF6, bonded to 6 F, and to N of the surface", "atoms_like_it_with_itself": 1, "bond_lengths_ang": {"F": [1.85, 1.85, 1.86, 1.87, 1.89, 1.9], "surface N": [2.28]}, "height_over_the_clean_face's_outermost_heavy_atom_ang": 1.2, "rerun": "So r²SCAN and HSE06 were run again from r²SCAN's own ground state, which stops sooner, with less of that transfer, and those are the values here. Where a transfer is real, the first value may be the better one. PBEsol's correction for the images takes the new dipole too. At first r²SCAN gave 42.34 eV.", "doubt": "Its energy was slow to settle, probably as electrons drifted into a level that the hole pulls down. So every functional's value may include some or all of that transfer, and a measured line may be split, or lie higher. The functionals differ by over 1 eV, which is far more than usual.", "binding_energy_eV": {"r²SCAN": 42.76, "HSE06": 43.19, "PBEsol": 42.11}, "shifts": [{"from": "free WF6's W bonded to 6 F", "eV": {"r²SCAN": -3.11, "HSE06": -3.26, "PBEsol": -3.07}, "initial-state_part_in_r²SCAN_eV": -1.38, "final-state_part_in_r²SCAN_eV": -1.73}], "in_r²SCAN": {"bader_charge_without_and_with_the_hole_e": [3.34, 3.17], "species'_gain_of_bader_electrons_with_the_hole": 0.39, "correction_for_the_hole's_images_already_included_eV": 2.64}}, {"line": "F 1s", "atom": "F2", "which_is": "F in WF6, bonded to W", "atoms_like_it_with_itself": 6, "bond_lengths_ang": {"W": [1.85]}, "height_over_the_clean_face's_outermost_heavy_atom_ang": 3.0, "doubt": "Its energy was slow to settle, probably as electrons drifted into a level that the hole pulls down. So every functional's value may include some or all of that transfer, and a measured line may be split, or lie higher. ", "binding_energy_eV": {"r²SCAN": 690.42, "HSE06": 690.47, "PBEsol": 690.39}, "shifts": [{"from": "free WF6's F bonded to W", "eV": {"r²SCAN": -2.97, "HSE06": -2.98, "PBEsol": -2.95}, "initial-state_part_in_r²SCAN_eV": -1.74, "final-state_part_in_r²SCAN_eV": -1.23}], "in_r²SCAN": {"bader_charge_without_and_with_the_hole_e": [-0.56, 0.06], "species'_gain_of_bader_electrons_with_the_hole": 0.24, "range_of_the_like_atoms'_initial-state_shifts_from_this_one_eV": [-0.06, 0.16], "correction_for_the_hole's_images_already_included_eV": 2.91}}, {"line": "N 1s", "atom": "N3", "which_is": "surface N bonded to H and 2 Si, and to W of the species", "atoms_like_it_with_itself": 1, "bond_lengths_ang": {"H": [1.02], "Si": [1.8, 1.82], "species W": [2.28]}, "height_over_the_clean_face's_outermost_heavy_atom_ang": -0.7, "binding_energy_eV": {"r²SCAN": 403.71, "HSE06": 403.86, "PBEsol": 403.75}, "shifts": [{"from": "the substrate's own line", "eV": {"r²SCAN": 0.89, "HSE06": 0.95, "PBEsol": 0.82}, "initial-state_part_in_r²SCAN_eV": 0.81, "final-state_part_in_r²SCAN_eV": 0.08}], "in_r²SCAN": {"bader_charge_without_and_with_the_hole_e": [-1.85, -1.54], "correction_for_the_hole's_images_already_included_eV": 2.44}}], "agreement_of_the_functionals": {"shifts_whose_sign_they_agree_on": 3, "shifts_whose_sign_they_disagree_on": 0, "their_mean_span": "0.11 eV, or 5% of the shifts' mean size"}, "clean_face's_top_atoms'_binding_energies_in_r²SCAN_eV": ["F bonded to Si, 0.9 Å deep: 691.57", "N bonded to H and 2 Si, 1.8 Å deep: 403.38", "N bonded to 3 Si, 3.1 Å deep: 402.11", "N bonded to 3 Si, 2.1 Å deep: 403.18"], "structure": {"about": "In Å, with z along the outward normal. The atoms with lines are numbered, and the rest of the species and the slab's nearest atoms follow.", "cell_ang": [[10.728, 0.0, 0.0], [0.593, 10.854, 0.0], [0.0, 0.0, 22.0]], "atoms": ["W1 0.00 0.00 0.00", "F2 0.20 0.18 1.83", "N3 0.98 -0.67 -1.95", "F 0.93 -1.57 0.41", "F -1.16 -1.28 -0.76", "F 1.58 0.97 0.03", "F -1.66 0.65 0.54", "F -0.41 1.31 -1.32", "H 1.26 -1.61 -1.69", "Si 2.20 0.14 -3.00", "Si -0.06 -0.68 -3.45", "H -2.43 1.72 -2.06", "N 0.97 0.49 -4.16", "N 0.42 -2.17 -4.14", "N 3.07 -1.22 -3.73", "F 1.43 3.50 -1.21", "F -3.69 -1.66 -2.04", "N -1.72 -0.38 -3.49", "N -2.76 1.98 -2.98", "N 0.39 3.02 -3.62", "N 2.95 1.63 -2.54", "Si -2.77 -1.71 -3.34", "H -1.98 -3.76 -2.49", "Si 1.89 3.06 -2.64", "N -1.98 -3.20 -3.33", "Si 2.01 -2.16 -4.77", "Si -2.26 1.10 -4.34", "F -1.12 4.68 -2.13"]}, "run_times": ["the ground state of a slab in VASP, in PBEsol and then r²SCAN and then HSE06, with its answer to a field (102 atoms): 782 s on 16 vCPUs (AMD EPYC).", "a core hole of a slab in VASP, in PBEsol and then r²SCAN and then HSE06, 3 runs (102 atoms): 499 to 685 s each on 16 vCPUs (AMD EPYC, Intel Xeon).", "a core hole of a slab in VASP, in r²SCAN and then HSE06 (102 atoms): 1,009 s on 16 vCPUs (AMD EPYC)."]}